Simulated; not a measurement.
{"formula": "KGdSe4", "space_group": "P4/nbm", "property": "band gap", "method": {"name": "HSE06, without phonons or spin–orbit coupling", "program": "dft", "known_error": "In our tests on 150 semiconductors to which it gave 1 to 4 eV, HSE06 missed the measured gap by 0.3 eV on average, and was up to about 1 eV too narrow in ionic ones."}, "notes": ["HSE06's band edges were sought on its k-mesh, at points where the ground state's bands lie at or near their edges, and where its own levels pointed to a narrower gap. So a place that symmetry doesn't fix is usually taken from those bands, and is only rough.", "HSE06 with spin–orbit coupling isn't set up here for magnets.", "Coordinates of k are in the reciprocal axes of the conventional cell.", "The remaining notes are on the crystal's structure and ground state.", "r²SCAN+rVV10 can choose the wrong magnetic order, or give one to a crystal that really has none."], "structure": {"origin_choice": 2, "cell": {"a": 6.265, "c": 8.181}, "sites": [["K", "2a", 0.25, 0.25, 0], ["Gd", "2b", 0.25, 0.25, 0.5], ["Se", "8m", 0.1147, 0.8853, 0.2876]], "relaxed_in": "r²SCAN+rVV10", "starting_structure": "a calculated one, made by putting other elements into a structure from the Materials Project or the Crystallography Open Database and relaxing it with the learned potential PET-OMat"}, "values": {"band_gap_eV": 1.31, "gap_type": "indirect", "valence_top_at": "Γ", "conduction_bottom_at": "near k = (0.28, 0.28, 0.01)", "least_direct_gap_eV": 2.24, "least_direct_gap_at": "Γ", "band_gap_with_spin_orbit_eV": null}, "ground_state": {"method": "r²SCAN+rVV10", "program": "dft", "energy_above_hull_meV_per_atom": 0, "band_gap_eV": 0.85, "magnetic_order": "antiferromagnetic"}, "run_times": {"this_property": ["HSE06 single point with band energies (12 atoms, 32 k-points, bands at 2 k-points, spin-polarised): 2.8 min on 16 vCPUs (Intel Xeon).", "PBEsol+U single point (12 atoms, 8 k-points, spin-polarised): 16 s on 4 vCPUs (Intel Xeon).", "HSE06 single point (12 atoms, 32 k-points, spin-polarised): 63 s on 16 vCPUs (Intel Xeon).", "Together these used 62 vCPU-minutes."]}}